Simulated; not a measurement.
{"formula": "Mn4NiAuN2", "space_group": "P-6m2", "property": "magnetic moments under pressure", "method": {"name": "r²SCAN, from cells of slightly less and more volume with the shape and atoms relaxed, at 0 K", "program": "dft", "known_error": "In our tests of r²SCAN on three strongly magnetic metals, the net moment's fall with pressure was within 12% of the measured one in two of them, but three times too small in YFe₂, and in 29 crystals whose d ln m/d ln V was 1 or more, another meta-GGA found no magnetic order in half, and typically differed by a factor of two in the rest."}, "notes": ["r²SCAN can give V, Cr or Mn moments that are too large, or that the real metal lacks, and may then make it far too soft. In one test, on ten metals in which a third or more of the atoms were of those elements and had at least 1 μB, three bulk moduli were 24 to 43% below the measured ones, and the rest within 18%.", "The values leave out spin–orbit coupling.", "The remaining notes are on the crystal's structure and ground state.", "r²SCAN can give a metal moments that are too large, or that the real one lacks, and can choose the wrong order.", "r²SCAN's large moments on Mn made several metals' volumes over 5% too large in our tests."], "caution": "The crystal's structure or ground state is in some doubt; see the notes after the results.", "structure": {"cell": {"a": 2.907, "c": 12.966}, "sites": [["Mn", "2g", 0, 0, 0.3267], ["Mn", "2h", "1/3", "2/3", 0.1462], ["Ni", "1a", 0, 0, 0], ["Au", "1d", "1/3", "2/3", 0.5], ["N", "2i", "2/3", "1/3", 0.2397]], "relaxed_in": "r²SCAN", "starting_structure": "a calculated one from the Open Quantum Materials Database"}, "values": {"log_moment_slope_with_log_volume": 0.61, "hydrostatic_bulk_modulus_GPa": 142}, "ground_state": {"method": "r²SCAN", "program": "dft", "energy_above_hull_meV_per_atom": 97, "magnetic_order": "antiferromagnetic"}, "notes_on_the_results": {"notes": ["With 2% less and more volume (steps of 0.02 in ln V), and the shape and atoms relaxed, in the same magnetic order, the pressure changes by +2.99 and −2.70 GPa, which is a bulk modulus of 142 GPa. Each 1% of volume changes a by 0.36% and c by 0.29%.", "The integral of the spin density's size, which is 2.02 μB per atom, changes by −1.25% when squeezed and by +1.21% when stretched, so d ln m/d ln V is 0.61.", "The remaining notes are on the crystal's structure and ground state.", "In its magnetic order, a distortion shifts atoms by up to 0.06 Å, which is averaged out in the structure that is given."]}, "run_times": {"this_property": ["r²SCAN relaxation in a fixed cell, 6 runs (16 atoms, 468 k-points, spin-polarised): from 21 s (2 steps) to 2.2 min (4 steps) on 16 vCPUs, summing to 6.7 min."]}}